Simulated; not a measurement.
{"formula": "BaMn2V2O8", "space_group": "I4_1/acd", "property": "effective masses", "method": {"name": "r²SCAN+U without spin–orbit coupling or phonons, as the bare bands' conductivity masses, averaged over each edge's carriers at 300 K", "program": "The DFT code and BoltzTraP2 26.3.1"}, "notes": ["A carrier's mass is the harmonic mean over directions.", "The distance to the next band is the least at one k-point, among the states within 0.1 eV of the edge.", "The moments are held in their order, which a real crystal may have lost at 300 K. Another order, even of nearly the same energy, can halve or double a heavy mass.", "These masses can depend strongly on the U, and with the same U two codes differed by a quarter in one of our tests. Real carriers in such a crystal may hop as small polarons, which are left out.", "Coordinates of k are in the reciprocal axes of the conventional cell.", "The remaining notes are on the crystal's structure and ground state.", "In our tests on oxides of divalent Mn or Ni, the gap in r²SCAN with a U was mostly too narrow, by up to 1.8 eV.", "r²SCAN+U can choose the wrong magnetic order, or give one to a crystal that really has none."], "caution": "Some of these results are doubtful; see the notes after them.", "structure": {"origin_choice": 2, "cell": {"a": 12.613, "c": 8.651}, "sites": [["Ba", "8a", 0, 0.25, 0.375], ["Mn", "16f", 0.1688, 0.4188, 0.125], ["V", "16e", 0.0788, 0, 0.25], ["O", "32g", 0.0015, 0.0879, 0.657], ["O", "32g", 0.1554, 0.0722, 0.3796]], "relaxed_in": "r²SCAN+U (U = 1.7 eV on Mn and 1 eV on V)", "starting_structure": "a measured one from the Crystallography Open Database"}, "values": {"electron_mass_mₑ": 21, "electron_masses_by_direction_mₑ": {"in the ab plane": 26, "along c": 15}, "electron_density_of_states_mass_mₑ": 14, "effective_density_of_conduction_states_at_300_K_per_cm3": 1.3e+21, "conduction_bottom_at": "Γ", "distance_to_the_next_conduction_band_of_its_spin_eV": 0.0, "hole_mass_mₑ": 11, "hole_masses_by_direction_mₑ": {"in the ab plane": 13, "along c": 7.7}, "hole_density_of_states_mass_mₑ": 9.4, "effective_density_of_valence_states_at_300_K_per_cm3": 7.3e+20, "valence_top_at": "near k = (0, 0, 0.55)", "distance_to_the_next_valence_band_of_its_spin_eV": 0.0}, "ground_state": {"method": "r²SCAN+U", "program": "dft", "energy_above_hull_meV_per_atom": 0, "magnetic_order": "antiferromagnetic"}, "notes_on_the_results": {"on_the_method": {"known_error": "We have no test on magnets or on bands as narrow as its electrons' and holes', whose masses depend strongly on the functional and the U, and whose real carriers often hop as small polarons."}}, "run_times": {"this_property": ["r²SCAN+U single point with band energies, 8 runs (52 atoms, 81 k-points, spin-polarised): from 51 s (bands at 1 k-point) to 7.4 min (bands at 160 k-points) on 16 vCPUs (AMD EPYC), summing to 38 min.", "BoltzTraP2, band interpolation and Boltzmann transport (52 atoms, 48 bands, 130 irreducible k-points): 6 s on 4 vCPUs (AMD EPYC).", "Together these used 10 vCPU-hours."]}}